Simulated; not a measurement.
{"formula": "CoSi2", "space_group": "Fm-3m", "property": "dilute substitutional solute", "of": {"solute": "Al"}, "method": {"name": "r²SCAN supercell, relaxed in a fixed cell and corrected for its strain", "program": "dft", "known_error": "In pure non-magnetic metals, plain r²SCAN missed 22 measured heats of solution by 0.13 eV on average and up to 0.5, 32 changes of volume by 0.6 Å³ and up to 3.8, with transition metals' the worst, and 18 bindings with a vacancy by 0.07 eV and up to 0.2, and all three heats at saturation were 0.3 to 0.7 eV too high; no compound was checked."}, "notes": ["One atom of Al took the place of one of Si or Co in a supercell of 60 atoms that repeats every 9.9 Å, and the atoms were relaxed in the fixed cell. Each of two unlike sites was calculated.", "No site between the atoms was calculated. Each relaxation kept its starting symmetry, so a lower form with less would have been missed. Zero-point motion and the entropy of vibrations are left out."], "values": {"replaces": "Si", "heat_of_solution_from_its_element_eV": -0.04, "chemical_potential_of_the_replaced_atom_for_that_heat_from_its_element_eV": -0.25, "heat_of_solution_at_saturation_eV": 0.3, "change_of_volume_Å3_per_solute_atom": 3.1, "strongest_binding_with_a_neighbouring_vacancy_that_is_not_rare_at_that_chemical_potential_eV": 0.21, "that_vacancy_is_of": "Co"}, "structure": {"cell": {"a": 5.315}, "sites": [["Co", "4a", 0, 0, 0], ["Si", "8c", 0.25, 0.25, 0.25]], "relaxed_in": "r²SCAN", "starting_structure": "a measured one from the Crystallography Open Database"}, "ground_state": {"method": "r²SCAN", "program": "dft", "energy_above_hull_meV_per_atom": 0, "magnetic_order": "none"}, "notes_on_the_results": {"notes": ["Its heat of solution on Si is −0.04 eV, counted from fcc Al (space group Fm-3m), so dissolving it gives off heat. That is for the growth of the host that favours the solute most, with a chemical potential, counted from the element at 0 K, of −0.25 eV for Si, in equilibrium with solid CoSi from the Materials Project. It would be 1.05 eV on Co, in the growth that favours each. So those differences aren't site preferences. In a growth in which the host is poorest in Si, the Al prefers the site of Si to that of Co by 1.58 eV. In a growth in which the host is poorest in Co, the Al prefers the site of Si to that of Co by 0.84 eV. At saturation the heat on Si is 0.30 eV, with chemical potentials, counted from the elements at 0 K, of −0.13 eV for Al and −0.03 eV for Si, in equilibrium with solid Co₂Al₃Si (structure by analogy). That heat depends on how stable solid Co₂Al₃Si really is, for which only a predicted structure was used. The higher that is, the less dissolves.", "Relaxing moves the nearest atoms: 4 Co by 0.06 Å outwards on average; 6 Si by under 0.01 Å on average. By the cell's stress and the host's bulk modulus, each atom of Al would swell the crystal by 3.1 Å³, or 25% of a mean atom's volume. No moment was put on the solute.", "Its binding energy with a vacancy of Co at 2.30 Å is 0.21 eV, so they attract. There the Al, which is on Si, moves 0.11 Å towards the empty site. With other neighbours it is −0.17 eV for Si at 2.66 Å. Each is counted from the solute and the vacancy in cells of their own, with every cell corrected for its strain. A lone vacancy takes 1.30 eV on Co and 2.09 eV on Si, in the growth for which the heat of solution is given. A kind that takes over 0.3 eV more than the cheapest is rare, and its binding doesn't count."]}, "run_times": {"this_property": ["Choice of a supercell: 4 s on 16 vCPUs (Intel Xeon).", "r²SCAN single point, 9 runs: from 14 s (3 atoms, 3,840 k-points) to 9.5 min (59 atoms, 192 k-points) on 4 vCPUs, summing to 22 min.", "r²SCAN single point, 3 runs: from 46 s to 3.2 min (both of those: 60 atoms, 192 k-points) on 16 vCPUs, summing to 5.1 min.", "r²SCAN single point, 3 runs (59 atoms): from 5 s (3×3×3 k-mesh, spin-polarised) to 9 s (192 k-points) on one H100 GPU, summing to 21 s.", "r²SCAN relaxation in a fixed cell, 4 runs (60 atoms, 3×3×3 k-mesh): from 59 s (4 steps) to 1.9 min (5 steps) on 4 vCPUs, summing to 5.2 min.", "r²SCAN relaxation in a fixed cell, 5 runs (3×3×3 k-mesh): from 25 s (60 atoms, 4 steps) to 73 s (59 atoms, 5 steps) on 16 vCPUs, summing to 3.9 min.", "r²SCAN relaxation in a fixed cell, 3 runs (3×3×3 k-mesh): from 3 s (59 atoms, 4 steps) to 5 s (59 atoms, 6 steps) on one H100 GPU, summing to 12 s.", "Together these used 4.2 vCPU-hours and 33 s of an H100.", "Its runs, timed or not, include those on the perfect crystal, but not any shared ones behind its elements' energies and its competing phases."]}}